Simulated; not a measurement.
{"formula": "CoCO3", "space_group": "R-3c", "property": "the formation energy and the cohesive energy", "method": {"name": "the RPA on formation and cohesion, starting from the crystal as relaxed in r²SCAN+U (U = 2.3 eV on Co)", "program": "VASP 6.6.1", "as_run": ["VASP calculated the energy by the RPA, with exact exchange, on r²SCAN's orbitals, for the structure that r²SCAN+U relaxed, and moved no atom."], "by_quantity": ["formation energy: RPA; from ferromagnetic hcp Co and O₂ molecules", "cohesive energy: RPA"], "in_general": "Exact exchange plus correlation in the random-phase approximation (RPA), on r²SCAN's orbitals, for the relaxed crystal, its elements and most free atoms, without vibrations. It takes metals and magnets. In our tests it missed 41 measured formation enthalpies by 0.05 eV per atom on average, and r²SCAN by 0.07. Twelve light insulators' cohesive energies were 0.1 to 0.4 eV per atom below the measurements in Goldzak et al. (2022). VASP gives the exchange and correlation energies. In a second check, our DFT code repeats them for the crystal and most elements, but no free atom. Our own scripts combine and extrapolate runs with several cutoffs, k-meshes, boxes and frozen cores.", "caveats": ["In our tests on six magnetic compounds with O, S or F and no f element, VASP's RPA missed the measured formation enthalpies by 0.05 eV per atom on average (r²SCAN by 0.08), and bound NiO 0.12 too weakly.", "The error is judged from the changes with the k-mesh and from tests against a second program. The cohesive energy's error also has an allowance for the free atoms, which is largest, and partly a guess, for an open d shell. Both errors leave out the RPA's own error.", "The RPA's orbitals, r²SCAN's and not PBEsol's, were chosen here partly because they matched measured energies and volumes slightly better, in tests that may have included this crystal."]}, "notes": ["VASP calculated the energy by the RPA, with exact exchange, on r²SCAN's orbitals, for the structure that r²SCAN+U relaxed, and moved no atom.", "In our tests on six magnetic compounds with O, S or F and no f element, VASP's RPA missed the measured formation enthalpies by 0.05 eV per atom on average (r²SCAN by 0.08), and bound NiO 0.12 too weakly. Our DFT code's RPA bound NiO and MnO 0.03 and 0.09 more weakly than VASP's did, so a formation energy's error allows 0.03 eV for each μB.", "The error is judged from the changes with the k-mesh and from tests against a second program. The cohesive energy's error also has an allowance for the free atoms, which is largest, and partly a guess, for an open d shell. Both errors leave out the RPA's own error. The calculations went as far as 64 k-points for CoCO₃, with reduced cutoffs on the finest mesh."], "values": {"formation_energy_by_the_RPA_in_eV_per_atom": "-1.4 (from ferromagnetic hcp Co and O₂ molecules)", "cohesive_energy_by_the_RPA_in_eV_per_atom": 5.14}, "structure": {"cell": {"a": 4.673, "c": 14.861}, "sites": [["Co", "6b", 0, 0, 0], ["C", "6a", 0, 0, 0.25], ["O", "18e", 0.275, 0, 0.25]], "relaxed_in": "r²SCAN+U (U = 2.3 eV on Co)", "starting_structure": "a measured one from the Crystallography Open Database"}, "notes_on_the_results": {"notes": ["Formation energy by the RPA: −1.40 ± 0.04 eV per atom, from ferromagnetic hcp Co (space group P6_3/mmc), graphite (space group P6_3/mmc) and O₂ molecules, whose energies were found beforehand. r²SCAN makes the moments of metallic Co too large, so the magnetic part of its energy is the RPA's on PBEsol's orbitals, which in VASP raises the metal's energy by 0.09 eV for each Co atom. Solid Co and C are as r²SCAN+rVV10 relaxed them.", "r²SCAN+U itself gives a formation energy of −1.523 eV per atom, from Co's fitted energy and O₂'s fitted energy.", "Cohesive energy by the RPA: 5.14 ± 0.13 eV per atom, from free atoms, without zero-point motion. For comparison, it gives 4.2 ± 0.6 for ferromagnetic hcp Co, 7.10 for graphite and 2.46 for O₂ molecules, in eV per atom.", "On the same structure as the RPA, exact exchange alone gives 3.1 eV per atom.", "CoCO₃ was run with spin, in the magnetic order that it was relaxed in, and r²SCAN's orbitals give it up to 2.7 μB on an atom."], "on_the_method": {"uncertainty_of_the_calculation": {"formation energy": "0.04 eV per atom", "cohesive energy": "0.13 eV per atom"}}}, "run_times": {"this_calculation": ["Choice of k-meshes: 1 s on 4 vCPUs (AMD EPYC).", "VASP, r²SCAN ground state, 2 runs (10 atoms, spin-polarised): 27 s (2×2×2 k-mesh) and 3.2 min (6×6×6 k-mesh) on 16 vCPUs (AMD EPYC).", "VASP, RPA@r²SCAN total energy with its ground state (10 atoms, 2×2×2 k-mesh, 540 eV cutoff, all bands, 360 eV response cutoff, spin-polarised): 18 min on 32 vCPUs (AMD EPYC).", "VASP, RPA@r²SCAN total energy at reduced cutoffs with its ground state (10 atoms, 2×2×2 k-mesh, 400 eV cutoff, bands to 220 eV, 150 eV response cutoff, spin-polarised): 3.5 min on 16 vCPUs (AMD EPYC).", "VASP, RPA@r²SCAN total energy at reduced cutoffs with its ground state, 2 runs (10 atoms, 400 eV cutoff, bands to 220 eV, 150 eV response cutoff, spin-polarised): 10 min (3×3×3 k-mesh) and 33 min (4×4×4 k-mesh) on 32 vCPUs (AMD EPYC).", "Together these used 34 vCPU-hours."]}}